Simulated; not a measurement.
{"step": "TiCpN* → TiN* + (Cp)*", "abbreviations": {"Cp": "cyclopentadienyl, C5H5"}, "face": "TiN(100)", "about": "Part of a network of reactions for the thermal atomic layer deposition of TiN on itself. The slab was cut from the crystal at rev-vdW-DF2's lattice (a = 4.230 Å), and is 6.4 Å thick, with its lowest 50% of atoms held and N and Ti outermost. In rev-vdW-DF2 it had the lowest surface energy of 6 endings with the film's own formula, of 6 low-index faces that aren't polar, each in its smallest cell. In rev-vdW-DF2's tests of this slab with Cl, CO and an adatom, a finer k-mesh than the energies' moved an energy of adsorption by up to 0.03 eV (1.4%), a wider cell (where the site was the same) by 0.010 eV (0.5%), and more held layers by 0.12 eV (6.2%), where the percentages are of those energies' mean size. Its low work function can bring the program's warning of density in the vacuum, but 7.5 Å more vacuum moved the energies of NH₃, NH₂ and Br by under 0.001 eV (0.1% of their binding). Vibrations are taken on a rigid slab, so by the reduced mass the stretch of a bond to one of its N, other than H's, can be a quarter or more too low.", "method": "Plane-wave PAW DFT in our DFT code. rev-vdW-DF2 made the structures and vibrations, from starts that learned potentials proposed, and r²SCAN+rVV10, optB88-vdW and RPBE are single points on those structures. optB88-vdW is close kin to rev-vdW-DF2, so their agreement shows little, and RPBE has no dispersion, so it binds large fragments too weakly. A star marks what is adsorbed. Each fragment is alone in its cell on a clean face, where a film that grows is crowded and rough. Energies are electronic, with no zero-point energy unless they say so. The slab is Ti48N48, with its lowest 48 atoms held, in a cell of 1.07 nm² by 25 Å, with a dipole correction. Its k-mesh is 2×2 shifted for structures and 3×3 for energies, which are extrapolated from a Gaussian smearing of 0.2 eV. Each energy had a search for lower electronic states. rev-vdW-DF2's also tested for a magnet, and the other methods have spin only where it found one. Wavenumbers are with the slab held still, so by the reduced mass the stretch of a bond to one of its atoms is too low, by up to about half where that atom is much the lighter. Reactants and products are each at their lowest found, and apart, from runs that aren't among those timed here. Atoms count as bonded within 1.22 times the sum of their covalent radii plus 0.1 Å, and hollows of different stacking aren't told apart.", "search": "The learned potential PET-MAD began 32 scans, and refined the lowest, which it also tried at 24 other places. Another learned potential climbed from 32 copies of the lowest tops. DFT tried 3 of the lowest paths, and a lower one may exist. Moves between sites and conformers are taken to be faster than the step. One calculator jumped between all these structures, which is the likely cause of any warning on its trajectory's energy.", "known_errors": ["Against 15 barriers of small molecules on Ru, Rh, Ir and NiAl, derived from measurements (three are those of functionals that match molecular beams, one of them RPBE), the mean absolute error was 0.41 eV (46% of the mean size) in rev-vdW-DF2, 0.50 (55%) in r²SCAN+rVV10, 0.35 (39%) in optB88-vdW and 0.16 (18%) in RPBE. On average rev-vdW-DF2 put the 7 from the gas 0.56 eV (77%) too low, the 5 splittings on the surface 0.29 eV (31%) too low and the 3 recombinations 0.28 eV (22%) too high. In rev-vdW-DF2, 29 differences between them of over 0.2 eV (0.87 on average) were 58% off, and 86% had the right sign. So rev-vdW-DF2 missed our pass mark (0.2 eV and 25%, with differences under 50% off and 85% right in sign). RPBE met it. Trends between faces are barely tested. No measured case had a halogen, a precursor or a large ligand, or was on Mo or a silicide.", "In all 26 whole reactions that were checked against tabulated enthalpies (of metal halides, carbonyls and RuO₄), all four methods put the way from the gaseous precursor to the film too far uphill, by a mean 1.6 to 1.9 eV a molecule (47% to 57% of the mean size). Their spread doesn't show this error, and how it's shared among the steps is unknown.", "A random 162 steps were searched again on PET-MAD alone, about three times as hard and from another seed. In rev-vdW-DF2 its top was over 0.1 eV lower (about 14% of a typical barrier) in 24, and that much higher in 11. Only 10 of the lower ones were converged saddles that lead to the products, and those were at most 0.5 eV lower.", "As a test of the program alone, VASP made r²SCAN+rVV10 single points on the same structures for 1099 steps of smaller fragments without spin. Its barriers differed from our DFT code's by a mean 0.004 eV (0.6% of their mean size), and by at most 0.03."], "outcome": "The top is a saddle that was converged on DFT's forces, with a negative curvature along its mode. DFT relaxations from its two sides gave the structures before and after it. Those could stop at 0.05 eV/Å, so either may be a shelf and no true minimum.", "top_above_the_reactants_eV": {"rev-vdW-DF2": 1.58, "r²SCAN+rVV10": 1.73, "optB88-vdW": 1.55, "RPBE": 2.0, "range": "0.45 eV, 26% of their mean size (0.18 eV without RPBE)"}, "reaction_energy_eV": {"rev-vdW-DF2": 1.47, "r²SCAN+rVV10": 1.69, "optB88-vdW": 1.43, "RPBE": 1.84, "range": "0.41 eV, 26% of their mean size (0.26 eV without RPBE)", "signs": "agree"}, "rates": {"about": "By transition-state theory, at kT/h over the highest in free energy of the top and the two sides, with no tunnelling, diffusion or count of equivalent paths. Where two fragments meet, a constant is per site, and is to be multiplied by both coverages. The adsorbate's atoms vibrate harmonically on a rigid slab, with imaginary modes and those under 50 cm⁻¹ raised to that, which understates the entropy of what is loosely bound.", "°C": [200, 300, 400], "forward": {"rev-vdW-DF2_zero_point_change_to_the_top_eV": -0.07, "rev-vdW-DF2_prefactor_over_the_top_at_300_°C_per_s": "6.8e+12", "log10_rate_constant_per_s": {"rev-vdW-DF2": [-3.3, -0.4, 1.6], "r²SCAN+rVV10": [-5.0, -1.8, 0.4], "optB88-vdW": [-3.0, -0.2, 1.8], "RPBE": [-7.8, -4.2, -1.6], "range": [4.8, 4.0, 3.4], "range_without_RPBE": [2.0, 1.6, 1.4]}}, "backward": {"rev-vdW-DF2_zero_point_change_to_the_top_eV": -0.02, "rev-vdW-DF2_prefactor_over_the_top_at_300_°C_per_s": "2.1e+12", "log10_rate_constant_per_s": {"rev-vdW-DF2": [11.4, 11.5, 11.7], "r²SCAN+rVV10": [12.1, 12.2, 12.2], "optB88-vdW": [11.3, 11.5, 11.6], "RPBE": [10.8, 11.1, 11.3], "range": [1.3, 1.1, 0.9], "range_without_RPBE": [0.8, 0.7, 0.6]}}}, "in_rev-vdW-DF2": {"apart": {"TiCpN*": "Ti to 1 N and 4 Ti; N to 1 Ti", "TiN*": "Ti to 1 N and 4 Ti; N to 1 Ti", "(Cp)*": "C to 1 Ti"}, "along_the_path": {"before": {"eV_against_the_top_on_the_structures_mesh": -0.29, "parting_Ti1–C8_Å": 2.38, "bonded": "Ti to 1 N and 4 Ti; C to 1 Ti; N to 1 Ti"}, "top": {"eV_against_the_top_on_the_structures_mesh": 0.0, "parting_Ti1–C8_Å": 3.13, "bonded": "Ti to 1 N and 4 Ti; N to 1 Ti"}, "after": {"eV_against_the_top_on_the_structures_mesh": -0.06, "parting_Ti1–C8_Å": 3.75, "bonded": "Ti to 1 N and 4 Ti; C to 1 Ti; N to 1 Ti"}}, "at_the_top": {"bonds_to_the_slab_Å": {"Ti1–N(s)": [1.93], "Ti1–Ti(s)": [2.75, 2.99, 3.04, 3.13], "N12–Ti(s)": [1.91]}, "own_bonds_Å": {"C2–C4": 1.42, "C4–C6": 1.41, "C6–C8": 1.42, "C2–C10": 1.42, "C8–C10": 1.43, "Ti1–N12": 1.72}, "bader_charge_e": -0.59, "bader_charges_e": {"Ti1": 1.22, "C2": -0.13, "C4": -0.11, "C6": -0.1, "C8": -0.16, "C10": -0.15, "N12": -1.2}, "work_function_eV": {"clean": 3.17, "with_it": 3.68}, "d_band_centre_of_the_bonded_atoms_when_clean_eV": 0.79, "moment_of_the_cell_μB": 0.5, "largest_move_of_a_slab_atom_Å": 0.32, "wavenumbers_cm-1": "89i 62 65 76 160 181 197 201 210 304 541 585 595 606 683 719 778 817 818 823 852 985 996 1029 1048 1106 1234 1325 1341 1403 1410 2987 3068 3082 3110 3125", "structure_Å": "Ti1 0.00 0.00 1.96; C2 5.11 1.49 2.49; H3 6.09 1.97 2.57; C4 4.86 0.10 2.60; H5 5.62 -0.68 2.70; C6 3.46 -0.10 2.66; H7 2.94 -1.05 2.80; C8 2.84 1.17 2.57; H9 1.81 1.43 2.85; C10 3.86 2.17 2.47; H11 3.72 3.24 2.61; N12 0.30 -1.70 2.03; Ti(s) 2.11 0.56 -0.08; Ti(s) -2.22 -0.30 -0.09; Ti(s) 0.38 -2.04 0.16; Ti(s) -0.50 2.27 -0.14; N(s) -0.05 0.12 0.04"}}, "run_times": ["a search for a fragment's poses with the learned potential PET-MAD (108 atoms): 620 s on 16 vCPUs (AMD EPYC).", "a search for a step's saddles with the learned potential PET-MAD (108 atoms): 3,158 s on 16 vCPUs (Intel Xeon).", "rev-vdW-DF2 search for a saddle and its ends in our DFT code, with the learned potential PET-MAD choosing the steps, 2 runs (108 atoms): 798 to 2,244 s each on 16 vCPUs (AMD EPYC).", "rev-vdW-DF2 relaxation of a slab in our DFT code (96 atoms): 72 s on 16 vCPUs (Intel Xeon).", "rev-vdW-DF2 single point on a slab in our DFT code, with a search for lower electronic states, 2 runs (96 atoms): 53 to 339 s each on 16 vCPUs (AMD EPYC, Intel Xeon).", "r²SCAN+rVV10 single point on a slab in our DFT code, with a search for lower electronic states (96 atoms): 141 s on 16 vCPUs (AMD EPYC).", "optB88-vdW single point on a slab in our DFT code, with a search for lower electronic states (96 atoms): 53 s on 16 vCPUs (AMD EPYC).", "RPBE single point on a slab in our DFT code, with a search for lower electronic states (96 atoms): 125 s on 16 vCPUs (Intel Xeon).", "searches for saddles and their ends with a learned potential, and not DFT (108 atoms): 25 s on one shared H100.", "rev-vdW-DF2 single point on a slab in our DFT code, with a search for lower electronic states (108 atoms): 566 s on 32 vCPUs (Intel Xeon).", "r²SCAN+rVV10 single point on a slab in our DFT code, with a search for lower electronic states (108 atoms): 358 s on 32 vCPUs (AMD EPYC).", "optB88-vdW single point on a slab in our DFT code, with a search for lower electronic states (108 atoms): 454 s on 32 vCPUs (Intel Xeon).", "RPBE single point on a slab in our DFT code, with a search for lower electronic states (108 atoms): 247 s on 32 vCPUs (Intel Xeon).", "rev-vdW-DF2 force constants of an adsorbate by finite differences in our DFT code, 2 runs (108 atoms): 1,043 to 1,179 s each on 16 vCPUs (AMD EPYC)."]}